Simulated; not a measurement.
{"formula": "Ga2SnGeS6", "space_group": "Fdd2", "property": "formation and cohesive energy", "units": {"formation energy": "eV per atom", "cohesive energy": "eV per atom"}, "notes": ["These energies are for 0 K, without zero-point motion, and without spin–orbit coupling unless their method names it.", "The starting structure is a calculated one from the Materials Project, with 40 atoms in the primitive cell.", "A method without structure_from relaxed the crystal itself. Its time sums all of its runs on this crystal, with any search of magnetic orders. A method with structure_from starts from that ground state, whose runs its time leaves out, and so does one with relaxed_again_from, which then relaxes the crystal by its own method. Runs on elements and free atoms, which many crystals share, are mostly left out too. Machines differ, so like runs' times can differ severalfold. K-points are counted before symmetry."], "calculated": {"the local density approximation": [{"method": "LDA", "program": "our DFT code", "notes": ["Its PAW files were made for PBE, and in tests two programs' LDA formation energies typically differed by 0.01 eV per atom, and by 0.02 in oxides."], "values": {"formation energy": -0.512}, "vCPU_hours": 1.0, "longest_run": "Our DFT code, LDA single point (40 atoms, 15 k-points, spin-polarised): 2.3 min on 4 vCPUs (Intel Xeon)"}], "GGAs": [{"method": "BLYP", "program": "our DFT code", "values": {"formation energy": -0.502}, "vCPU_hours": 1.1, "longest_run": "Our DFT code, BLYP single point (40 atoms, 15 k-points, spin-polarised): 2.5 min on 4 vCPUs (Intel Xeon)"}, {"method": "PBE", "program": "VASP 6.6.1", "values": {"formation energy": -0.496}}, {"method": "PBE", "program": "our DFT code", "values": {"formation energy": -0.503}, "vCPU_hours": 0.96, "longest_run": "Our DFT code, PBE single point (40 atoms, 15 k-points, spin-polarised): 2.5 min on 4 vCPUs (Intel Xeon)"}, {"method": "PBEsol", "program": "our DFT code", "values": {"formation energy": -0.509}, "vCPU_hours": 1.0, "longest_run": "Our DFT code, PBEsol single point (40 atoms, 15 k-points, spin-polarised): 2.3 min on 4 vCPUs (Intel Xeon)"}, {"method": "PBEsol", "program": "VASP 6.6.1", "values": {"formation energy": -0.504}}, {"method": "revPBE", "program": "our DFT code", "values": {"formation energy": -0.467}, "vCPU_hours": 1.1, "longest_run": "Our DFT code, revPBE single point (40 atoms, 15 k-points, spin-polarised): 2.4 min on 4 vCPUs (Intel Xeon)"}, {"method": "RPBE", "program": "our DFT code", "values": {"formation energy": -0.47}, "vCPU_hours": 1.1, "longest_run": "Our DFT code, RPBE single point (40 atoms, 15 k-points, spin-polarised): 2.5 min on 4 vCPUs (Intel Xeon)"}], "GGAs with dispersion forces": [{"method": "BEEF-vdW", "program": "VASP 6.6.1", "values": {"formation energy": -0.523}}, {"method": "optB86b-vdW", "program": "VASP 6.6.1", "values": {"formation energy": -0.534}}, {"method": "optB88-vdW", "program": "VASP 6.6.1", "values": {"formation energy": -0.549}}, {"method": "PBE+D3", "program": "our DFT code", "caution": "Some of these results are doubtful; see the notes after them.", "values": {"formation energy": -0.531}, "vCPU_hours": 1.0, "longest_run": "Our DFT code, PBE+D3 single point (40 atoms, 15 k-points, spin-polarised): 2.4 min on 4 vCPUs (Intel Xeon)", "notes_on_the_results": {"notes": ["Its relaxation moved far from the starting structure, so its bonding may differ from the real crystal's.", "D3's coefficients change steeply with this crystal's size, which may have given it a false cell, energy, modulus or magnetic order."]}}, {"method": "rev-vdW-DF2", "program": "VASP 6.6.1", "values": {"formation energy": -0.532}}, {"method": "revPBE+D3", "program": "our DFT code", "caution": "Some of these results are doubtful; see the notes after them.", "values": {"formation energy": -0.548}, "vCPU_hours": 1.0, "longest_run": "Our DFT code, revPBE+D3 single point (40 atoms, 15 k-points, spin-polarised): 2.5 min on 4 vCPUs (Intel Xeon)", "notes_on_the_results": {"notes": ["Its relaxation moved far from the starting structure, so its bonding may differ from the real crystal's.", "D3's coefficients change steeply with this crystal's size, which may have given it a false cell, energy, modulus or magnetic order."]}}, {"method": "rVV10", "program": "VASP 6.6.1", "values": {"formation energy": -0.526}}, {"method": "vdW-DF-cx", "program": "VASP 6.6.1", "values": {"formation energy": -0.525}}, {"method": "vdW-DF2", "program": "VASP 6.6.1", "values": {"formation energy": -0.545}}, {"method": "vdW-DF3-opt2", "program": "VASP 6.6.1", "values": {"formation energy": -0.53}}], "meta-GGAs": [{"method": "LAK", "program": "VASP 6.6.1", "values": {"formation energy": -0.627}}, {"method": "MS2", "program": "VASP 6.6.1", "values": {"formation energy": -0.56}}, {"method": "OFR2", "program": "VASP 6.6.1", "notes": ["In our tests this functional took one or more elements, which it isn't run on, to energies that seem too low by over 0.1 eV per atom. A compound could do the same."], "values": {"formation energy": -0.534}}, {"method": "r²SCAN", "program": "our DFT code", "values": {"formation energy": -0.589, "cohesive energy": 3.64}, "vCPU_hours": 1.6, "longest_run": "Our DFT code, r²SCAN single point with band energies (40 atoms, 15 k-points, bands at 36 k-points): 66 s on 16 vCPUs (Intel Xeon)"}, {"method": "r²SCAN", "program": "VASP 6.6.1", "values": {"formation energy": -0.589, "cohesive energy": 3.62}}, {"method": "r²SCAN", "program": "ABINIT 10.8.3", "values": {"formation energy": -0.59}}, {"method": "r²SCAN+D3", "program": "our DFT code", "values": {"formation energy": -0.594}, "vCPU_hours": 0.94, "longest_run": "Our DFT code, r²SCAN+D3 single point (40 atoms, 15 k-points, spin-polarised): 37 s on 16 vCPUs (AMD EPYC)"}, {"method": "r²SCAN+D4", "program": "our DFT code", "values": {"formation energy": -0.596}, "vCPU_hours": 1.3, "longest_run": "Our DFT code, r²SCAN+D4 single point with band energies (40 atoms, 15 k-points, bands at 36 k-points): 68 s on 16 vCPUs (Intel Xeon)"}, {"method": "r²SCAN+rVV10", "program": "our DFT code", "values": {"formation energy": -0.593, "cohesive energy": 3.8}, "vCPU_hours": 1.1, "longest_run": "Our DFT code, r²SCAN+rVV10 relaxation (40 atoms, 15 k-points, 7 steps): 44 s on 16 vCPUs (AMD EPYC)"}, {"method": "SCAN", "program": "VASP 6.6.1", "values": {"formation energy": -0.558}}, {"method": "r²SCAN+rVV10, corrected for spin–orbit coupling", "program": "our DFT code", "structure_from": "r²SCAN+rVV10", "spin_orbit_shift_from": {"formation energy": "r²SCAN+rVV10+SOC in our DFT code"}, "values": {"formation energy": -0.59}, "vCPU_hours": 0.24, "longest_run": "Our DFT code, r²SCAN+rVV10+SOC single point with band energies (40 atoms, 9 k-points, bands at 8 k-points): 53 s on 16 vCPUs (AMD EPYC)"}, {"method": "r²SCAN, corrected for spin–orbit coupling", "program": "our DFT code", "structure_from": "r²SCAN", "spin_orbit_shift_from": {"formation energy": "r²SCAN+SOC in our DFT code"}, "values": {"formation energy": -0.586}, "vCPU_hours": 0.28, "longest_run": "Our DFT code, r²SCAN+SOC single point with band energies (40 atoms, 9 k-points, bands at 8 k-points): 64 s on 16 vCPUs (Intel Xeon)"}], "hybrid functionals": [{"method": "B3LYP", "program": "our DFT code", "values": {"formation energy": -0.576}, "vCPU_hours": 4.1, "longest_run": "Our DFT code, B3LYP relaxation (40 atoms, 9 k-points, 9 steps): 3.2 min on 32 vCPUs (Intel Xeon)"}, {"method": "HSE06", "program": "our DFT code", "values": {"formation energy": -0.567}, "vCPU_hours": 3.4, "longest_run": "Our DFT code, HSE06 relaxation (40 atoms, 9 k-points, 6 steps): 2.8 min on 32 vCPUs (AMD EPYC)"}, {"method": "HSE06", "program": "VASP 6.6.1", "values": {"formation energy": -0.557}}, {"method": "HSE06+D3", "program": "our DFT code", "caution": "Some of these results are doubtful; see the notes after them.", "values": {"formation energy": -0.59}, "vCPU_hours": 3.2, "longest_run": "Our DFT code, HSE06+D3 relaxation (40 atoms, 9 k-points, 13 steps): 2.4 min on 32 vCPUs (AMD EPYC)", "notes_on_the_results": {"notes": ["Its relaxation moved far from the starting structure, so its bonding may differ from the real crystal's.", "D3's coefficients change steeply with this crystal's size, which may have given it a false cell, energy, modulus or magnetic order."]}}, {"method": "HSEsol", "program": "our DFT code", "values": {"formation energy": -0.574}, "vCPU_hours": 11, "longest_run": "Our DFT code, HSEsol relaxation (40 atoms, 9 k-points, 8 steps): 16 min on 32 vCPUs (AMD EPYC)"}, {"method": "PBE0", "program": "our DFT code", "values": {"formation energy": -0.575}, "vCPU_hours": 3.9, "longest_run": "Our DFT code, PBE0 relaxation (40 atoms, 9 k-points, 7 steps): 3.4 min on 32 vCPUs (AMD EPYC)"}, {"method": "r²SCAN0", "program": "our DFT code", "values": {"formation energy": -0.623}, "vCPU_hours": 3.8, "longest_run": "Our DFT code, r²SCAN0 relaxation (40 atoms, 9 k-points, 8 steps): 3.0 min on 32 vCPUs (Intel Xeon)"}, {"method": "r²SCANh", "program": "our DFT code", "values": {"formation energy": -0.604}, "vCPU_hours": 5.2, "longest_run": "Our DFT code, r²SCANh relaxation (40 atoms, 9 k-points, 7 steps): 5.7 min on 32 vCPUs (Intel Xeon)"}, {"method": "HSE06, corrected for spin–orbit coupling", "program": "our DFT code", "structure_from": "HSE06", "spin_orbit_shift_from": {"formation energy": "r²SCAN+SOC in our DFT code"}, "values": {"formation energy": -0.564}, "vCPU_hours": 2.7, "longest_run": "Our DFT code, HSE06+SOC single point (40 atoms, 9 k-points): 4.7 min on 32 vCPUs (Intel Xeon)"}]}, "without_a_value": [{"methods": ["AM05 in VASP"], "why": "It ran, and gave no value of this that we count. Its report says: Elemental S couldn't be calculated in AM05, so there is no formation energy."}, {"methods": ["revTPSS in VASP"], "why": "Our set-up doesn't run it."}, {"methods": ["r²SCAN-L in VASP"], "why": "Our set-up doesn't run it."}]}